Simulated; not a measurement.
{"formula": "CuGa5S8", "space_group": "P-42m", "property": "Seebeck coefficient against doping and temperature", "of": {"carriers": "electrons"}, "method": {"name": "Boltzmann equation at a constant relaxation time, on r²SCAN's bands with spin–orbit coupling", "program": "The DFT code and BoltzTraP2 26.3.1", "known_error": "In our only tests with gaps over 1 eV in r²SCAN, on three oxides and TiCoSb, whose gaps reach 2.2 eV, it fell short of all 14 measured coefficients, typically by a third. Our checks add no k-points between the lines that a note describes, so a value can occasionally be off by several times what they show, above all where many bands cross near an edge, as in a supercell."}, "notes": ["Each mass is that of one parabolic band with as many electrons and the same conductivity or Seebeck coefficient.", "The values without an axis are for grains of all orientations side by side.", "While one sign of carrier conducts, the coefficient depends on how the relaxation time changes with energy, and not on its length. The second set of values has scattering in proportion to the density of states, which in doped crystals missed measurements by more, nearly always falling short, and sometimes had the wrong sign.", "Doping only moves the Fermi level in the static crystal's bands, which is crude at 10²¹ per cm³. Phonon drag and polarons are left out, and whether the crystal can be so doped or so heated isn't calculated.", "The remaining notes are on the crystal's structure and ground state.", "r²SCAN puts Cu's and Ag's filled d levels too high, so such a compound's gap is typically 0.6 to 1.1 eV too narrow, and can close."], "caution": "Some of these results are doubtful; see the notes after them.", "values": {"net_doping_per_cm3": [1e+18, 1e+19, 1e+20, 1e+21], "seebeck_coefficient_microvolt_per_K": {"300 K": [-312, -136, -66, null], "600 K": [-422, -236, -122, null], "900 K": [-512, -321, -174, null]}, "seebeck_coefficient_with_scattering_by_density_of_states_microvolt_per_K": {"300 K": [-262, -93, 7, null], "600 K": [-346, -158, -20, null], "900 K": [-405, -212, -56, null]}, "seebeck_coefficient_by_axis_microvolt_per_K": {"a": {"300 K": [-312, -136, -66, null], "600 K": [-423, -237, -124, null], "900 K": [-513, -323, -177, null]}, "c": {"300 K": [-311, -135, -65, null], "600 K": [-420, -235, -120, null], "900 K": [-507, -317, -168, null]}}, "conductivity_over_relaxation_time_1e18_per_ohm_m_s": {"300 K": [0.11, 1.1, 8.5, null], "600 K": [0.1, 0.98, 8.2, null], "900 K": [0.089, 0.88, 7.7, null]}, "conductivity_over_relaxation_time_by_axis_1e18_per_ohm_m_s": {"a": {"300 K": [0.12, 1.1, 9.1, null], "600 K": [0.11, 1.0, 8.8, null], "900 K": [0.095, 0.93, 8.3, null]}, "c": {"300 K": [0.099, 0.95, 7.5, null], "600 K": [0.09, 0.87, 7.2, null], "900 K": [0.079, 0.77, 6.7, null]}}, "undoped_seebeck_coefficient_microvolt_per_K": {"900 K": -637}, "undoped_seebeck_coefficient_with_scattering_by_density_of_states_microvolt_per_K": {"900 K": -722}, "undoped_seebeck_coefficient_by_axis_microvolt_per_K": {"a": {"900 K": -571}, "c": {"900 K": -822}}, "undoped_conductivity_over_relaxation_time_1e18_per_ohm_m_s": {"900 K": 0.0024}, "undoped_conductivity_over_relaxation_time_by_axis_1e18_per_ohm_m_s": {"a": {"900 K": 0.0026}, "c": {"900 K": 0.0019}}, "undoped_carriers_of_each_sign_per_cm3": {"900 K": 2.4e+16}, "fermi_level_above_the_conduction_band_bottom_eV": {"300 K": [-0.03, 0.06, 0.25, null], "600 K": [-0.11, 0.02, 0.22, null], "900 K": [-0.24, -0.05, 0.18, null]}, "conductivity_mass_in_electron_masses": {"300 K": [0.25, 0.26, 0.33, null], "600 K": [0.28, 0.29, 0.34, null], "900 K": [0.32, 0.32, 0.36, null]}, "seebeck_mass_in_electron_masses": {"300 K": [0.24, 0.25, 0.48, null], "600 K": [0.29, 0.3, 0.5, null], "900 K": [0.38, 0.4, 0.55, null]}, "highest_power_factor_over_relaxation_time_1e10_W_per_m_K2_s": {"300 K": 4.6, "600 K": 16, "900 K": 34}, "doping_at_that_power_factor_per_cm3": {"300 K": 2e+20, "600 K": 3e+20, "900 K": 8e+20}, "seebeck_coefficient_at_that_power_factor_microvolt_per_K": {"300 K": -52, "600 K": -81, "900 K": -87}, "with_a_coefficient_of_at_least_100_microvolt_per_K": {"highest_power_factor_over_relaxation_time_1e10_W_per_m_K2_s": {"300 K": 2.0, "600 K": 15, "900 K": 33}, "doping_at_that_power_factor_per_cm3": {"300 K": 1e+19, "600 K": 2e+20, "900 K": 5e+20}, "seebeck_coefficient_at_that_power_factor_microvolt_per_K": {"300 K": -129, "600 K": -100, "900 K": -101}}, "gap_of_these_bands_eV": 1.36}, "structure": {"cell": {"a": 5.2, "c": 10.667}, "sites": [["Cu", "1a", 0, 0, 0], ["Ga", "1b", 0.5, 0.5, 0.5], ["Ga", "4m", 0, 0.5, 0.2459], ["S", "4n", 0.24, 0.24, 0.3822], ["S", "4n", 0.2547, 0.2547, 0.876]], "relaxed_in": "r²SCAN", "starting_structure": "a calculated one, made by putting other elements into a structure from the Materials Project or the Crystallography Open Database and relaxing it with the learned potential PET-OMat"}, "ground_state": {"method": "r²SCAN", "program": "dft", "energy_above_hull_meV_per_atom": 6, "magnetic_order": "none"}, "notes_on_the_results": {"notes": ["The bands have a gap of 1.36 eV, against a gap of 1.39 eV without spin–orbit coupling.", "Within 0.3 eV of their bottom, the conduction bands have minima at Γ (one valley) and at M (one valley, shared by 2 bands, 0.22 eV higher). Valleys with a barrier of under 15 meV between them count as one. Where two bands cross, the interpolation can make the crossing look like a valley.", "The sums count the calculated bands' states within 1.2 eV of the band edges, with BoltzTraP2's limit on the Fermi function's argument (fd._FD_XMAX) set to 60. For the second set, our script finds the mean squared velocity at each energy in bins of 0.005 meV, on up to eight randomly shifted k-meshes.", "BoltzTraP2 interpolated the bands from 495 k-points that symmetry leaves distinct, and misses further points near the edges by about 1 meV. The crystal's lattice planes lie up to 10.7 Å apart, so each k-point near a band edge was put on a line of 16 across the zone, at right angles to those planes. As a check, the sums were repeated with lines of half as many, and with a Fourier series that is smoother from one line to the next, each time with other random shifts. That changes the given tables of Seebeck coefficients and conductivities by 1% or less, with a coefficient's size taken as at least 86 μV/K and at most 500.", "The undoped values hang on the gap, and the coefficient above all on the assumption that electrons and holes have the same relaxation time. At 900 K they hold only for a perfect crystal, since a real one's defects can outnumber so few carriers. At 300 and 600 K so few carriers cross the gap that they aren't given.", "A null Seebeck coefficient at one doping is where the Fermi level would lie over 0.5 eV beyond the gap, which wasn't calculated.", "The highest power factor is sought among the dopings of 10¹⁷ to 10²¹ per cm³ that give the coefficient the carriers' own sign, and leave the Fermi level within 0.5 eV of the gap. At 900 K it is still rising at one of those limits. At 300, 600 and 900 K its coefficient is under 100 μV/K in size, so the carriers' own conduction of heat would leave a poor thermoelectric.", "The remaining notes are on the crystal's structure and ground state.", "The crystal lies 6 meV per atom above another structure of this formula, one built by analogy with a form of CuIn₅Te₈, in space group C2."]}, "run_times": {"this_property": ["r²SCAN+SOC single point with band energies, 3 runs (14 atoms, 36 k-points): from 20 s (bands at 24 k-points) to 38 s (bands at 73 k-points) on 16 vCPUs (AMD EPYC), summing to 94 s.", "r²SCAN+SOC single point with band energies, 2 runs (14 atoms, 36 k-points): 73 s (bands at 178 k-points) and 3.8 min (bands at 179 k-points) on 16 vCPUs (Intel Xeon).", "BoltzTraP2, band interpolation and Boltzmann transport, 3 runs (14 atoms, 22 bands): from 18 s (264 irreducible k-points) to 25 s (495 irreducible k-points) on 4 vCPUs (AMD EPYC), summing to 65 s.", "BoltzTraP2, band interpolation and search for valleys (14 atoms, 22 bands, 144 irreducible k-points): 3 s on 4 vCPUs (Intel Xeon).", "Together these used 1.8 vCPU-hours."]}}